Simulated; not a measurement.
{"formula": "MnPd3", "space_group": "I4/mmm", "property": "surface energy and work function", "of": {"face": "(1 0 1)", "termination": "half a plane of Pd, with Mn at 0.47 Å, Pd at 0.95 Å and Pd at 1.42 Å beneath it as cut"}, "method": {"name": "r²SCAN on a slab", "program": "dft", "known_error": "In our r²SCAN tests on four faces of Fe and Ni, work functions were 0.25 to 1.0 eV too low, and Fe's mean surface energy matched measurement; other magnets' are untested."}, "notes": ["The slab was started in the crystal's magnetic order, and no other was tried at the face.", "The surface stress is rough: in our test on one face of a metal, it went from 0.8 to 1.9 N/m with the mesh and the thickness.", "The moments are sizes, for each element's outermost atoms, however deep those lie. Each is within a sphere whose radius is about 0.4 of its atom's shortest bond, so a change in that bond at the face changes the value by that alone.", "The cut leaves half of one plane on each side, and a face that ends in a whole plane can have very different values.", "The cut breaks 31.8 Mn–Pd (2.75 to 2.77 Å) and 25.5 Pd–Pd (2.76 Å) bonds per nm², for the two new faces together.", "The slab is bare and stoichiometric. A learned potential (PET-OMat) chose its cut and starting positions, from which r²SCAN relaxed it. A reconstruction may have been missed, and no other thickness was tried.", "The remaining notes are on the crystal's structure and ground state.", "r²SCAN can give a metal moments that are too large, or that the real one lacks, and can choose the wrong order."], "structure": {"cell": {"a": 3.897, "c": 15.656}, "sites": [["Mn", "4e", 0, 0, 0.1243], ["Pd", "4c", 0, 0.5, 0], ["Pd", "4d", 0, 0.5, 0.25], ["Pd", "4e", 0, 0, 0.3749]], "relaxed_in": "r²SCAN", "starting_structure": "a measured one from the Crystallography Open Database", "slab": {"atoms": 48, "thickness_A": 11.3, "surface_cell": {"a": 3.9, "b": 16.13, "gamma": 90.0}}}, "values": {"surface_energy_J_per_m2": 1.81, "work_function_eV": 4.35, "tensile_surface_stress_averaged_over_directions_N_per_m": 1.5, "outer_atoms_move_out_from_slab_middle_A": {"Pd": -0.08}, "moment_within_spheres_of_topmost_atoms_μB": {"Mn": 4.27}, "their_moment_within_spheres_in_the_crystal_μB": {"Mn": 4.2}}, "ground_state": {"method": "r²SCAN", "program": "dft", "energy_above_hull_meV_per_atom": 0, "magnetic_order": "antiferromagnetic"}, "notes_on_the_results": {"notes": ["Another cut of this face gives 1.84 J/m², as the mean of its two sides."]}, "run_times": {"this_property": ["The learned potential PET-OMat, first guess at the structure, which DFT may not use (16 atoms): 12 s on 4 vCPUs (AMD EPYC).", "The learned potential PET-OMat, screening and relaxations of candidate slabs, 3 runs (at most 96 atoms): from 28 s (1 face) to 2.2 min (13 faces) on 16 vCPUs, summing to 3.7 min.", "r²SCAN relaxation in a fixed cell, 5 runs (spin-polarised, cell with vacuum): from 2.2 min (16 atoms, 100 k-points, 3 steps) to 90 min (80 atoms, 14 k-points, 3 steps) on 16 vCPUs, summing to 2.5 h.", "r²SCAN single point, 3 runs (spin-polarised, cell with vacuum): from 7.5 min (48 atoms, 56 k-points) to 15 min (80 atoms, 30 k-points) on 32 vCPUs (AMD EPYC), summing to 32 min.", "r²SCAN single point, 5 runs (16 atoms, spin-polarised): from 41 s (980 k-points) to 13 min (870 k-points) on 16 vCPUs (AMD EPYC), summing to 20 min.", "Together these used 63 vCPU-hours.", "These runs were for 5 cuts of its faces together."]}}